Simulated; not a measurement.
{"formula": "Sr3Sc4O9", "space_group": "R3", "property": "point defect", "of": {"defect": "Sc vacancy", "site": ["Sc", "3a", 0, 0, 0.7415]}, "method": {"name": "r²SCAN supercell at one k-point, searched from several starting structures in PBEsol, corrected for its size, and set against HSE06's band edges", "program": "VASP 6.6.1, with our DFT code for the band edges and the permittivity, and pydefect 0.10.1 for the correction"}, "notes": ["Only the nearest neighbours are listed, so longer bonds may be left out.", "The remaining notes are on the crystal's structure and ground state.", "The gap in r²SCAN is typically 20 to 30% too narrow, by our tests."], "caution": "Some of these results are doubtful; see the notes after them.", "values": {"stable_charges": null, "transition_levels": null, "formation_energy_with_fermi_level_at_valence_band_top_eV": null, "formation_energy_with_fermi_level_in_mid_gap_eV": null}, "structure": {"cell": {"a": 5.671, "c": 23.6}, "sites": [["Sr", "3a", 0, 0, 0], ["Sr", "3a", 0, 0, 0.1686], ["Sr", "3a", 0, 0, 0.5774], ["Sc", "3a", 0, 0, 0.3029], ["Sc", "3a", 0, 0, 0.4276], ["Sc", "3a", 0, 0, 0.7415], ["Sc", "3a", 0, 0, 0.8669], ["O", "9b", 0.0127, 0.5733, 0.0294], ["O", "9b", 0.1068, 0.3347, 0.9182], ["O", "9b", 0.1151, 0.7735, 0.4763]], "relaxed_in": "r²SCAN", "starting_structure": "a calculated one from the Alexandria database"}, "ground_state": {"method": "r²SCAN", "program": "our DFT code", "energy_above_hull_meV_per_atom": 39, "magnetic_order": "none"}, "notes_on_the_results": {"notes": ["Charges from +3 to −3 were calculated, in a supercell of 64 atoms whose images lie 10.2 Å apart. There, at one mean-value k-point, away from Γ, VASP relaxed 45 defect structures with PBEsol, and then, with r²SCAN, the best at each charge that the defect held. A relaxation stops, often at its first step in the second functional, once it is predicted to gain under 4 meV more in the first or 8 meV in the second, and that gain is counted. One that runs out of steps may have up to 50 meV left. The size correction (after Kumagai and Oba) uses a static permittivity of 18 to 59 by axis. Of three sites it is on the one that is lowest at a charge of −3, by 0.25 and 0.44 eV in PBEsol. Its other charges were started only there, and on another site its levels may differ. Of the four sites that Sc has, only three were calculated.", "The band edges are HSE06's, by our DFT code, 5.1 eV apart. Aligned by the mean electrostatic potential, HSE06's valence-band top lies 0.70 eV below r²SCAN's, and its conduction-band bottom 0.27 eV above r²SCAN's, whose gap is 4.09 eV with the supercell's settings. Unless it is said below, a deep level stays put while those edges move, so its depth changes by that edge's shift.", "The defect's levels aren't settled, since at a charge of 0 the whole cell rearranged. Started from the same rearrangement, the perfect supercell falls by 0.67 eV in PBEsol, so at the search's rough settings the crystal itself isn't stable.", "The study goes on without counting those runs of the defect, so none of the numbers below is settled. As the Fermi level rises through the gap, the defect's charge goes from +2 to +1, then −1, then −3. (+2/+1) lies 0.90 eV above the valence-band top and 4.17 eV below the conduction-band bottom. (+1/−1) lies 1.63 eV above the valence-band top and 3.44 eV below the conduction-band bottom. It takes more than one electron at once (negative U), and there the charge 0 lies 0.46 eV higher. (−1/−3) lies 1.68 eV above the valence-band top and 3.39 eV below the conduction-band bottom. It takes more than one electron at once (negative U), and there the charge −2 lies 0.49 eV higher.", "At a charge of −3, one Sr atom nearby moves 1.3 Å towards the site, and then has 6 O at 2.48 to 2.65 Å. At a charge of −1, one O atom nearby moves 1.6 Å, and then has 1 O at 1.51 Å. At a charge of +1, one O atom nearby moves 2.1 Å, into the empty site, and then has 2 O at 1.46 to 1.50 Å, while one other O atom moves 1.1 Å towards the site. At a charge of +2, with one unpaired electron and 86% of the atoms' spin on three O, one O atom nearby moves 1.7 Å, and then has 2 O at 1.34 to 1.39 Å, while 2 other O atoms move 0.9 to 1.0 Å towards the site.", "Formation energy, not settled: 1.18 eV with the Fermi level in mid-gap (1.26 eV at the valence-band top and −6.42 eV at the conduction-band bottom), under the conditions of growth that favour the defect most, with a chemical potential, counted from the element at 0 K, of −8.14 eV for Sc, in equilibrium with O₂ gas at 1000 K and 1 bar, solid SrO from the Materials Project and solid SrSc₂O₄ from the Materials Project. Under the conditions that favour it least, it costs 7.28 eV more. Where the energy is below zero, the defect would form until it had moved the Fermi level. These energies put the crystal 39 meV per atom above its competing phases of other formulas, so it is taken as level with them, which narrows the chemical potentials' range or fixes them.", "At a charge of −1 the defect can capture an electron from the conduction-band bottom, which frees 2.90 eV. Its luminescence isn't settled, since its levels aren't, so these numbers are only for information. The atoms then move, by 13.1 amu^½ Å in mass-weighted distance, and give 3.18 eV to phonons, which is more than that, so it gives off no light. Of that relaxation, 0.18 eV is the correction for the cell's size, mostly for the ions' polarisation beyond it. The motion and its forces are only those within the cell. By the forces that set off that motion, the phonons' mean energy is 36 meV, and so the Huang–Rhys factor is 88. The two states' parabolas cross 0.01 eV up, which is the classical barrier to capture without light. Any error in HSE06's gap passes into these energies. This capture is at the level (−1/−2), 2.17 eV above the valence-band top and 2.90 eV below the conduction-band bottom. That isn't among the levels above, since the state at a charge of −2 misses being stable by 0.49 eV where it comes nearest. In that state, with one unpaired electron and 84% of the atoms' spin on two O, one O atom nearby moves 1.5 Å, and then has 1 Sc at 2.04 Å, 1 O at 2.34 Å and 2 Sr at 2.38 to 2.50 Å.", "At a charge of +3, +1, 0 and −1 at least one starting structure didn't settle, or rearranged the whole cell, and is left out. At a charge of −1 or above, the vacancy's holes can bond the anions around it in many ways. So further starting structures brought those anions together, or moved one towards the empty site. The most promising new structures, if any, were also relaxed in r²SCAN, and count where it finds them clearly lower. A still lower one isn't ruled out.", "These further numbers aren't settled. Another state at a charge of 0 isn't counted, since the whole cell rearranged. If it is counted, then by r²SCAN's own states, at +3, +2, +1, 0, −1, −2 and −3, the uncounted state at a charge of 0 misses being stable by 0.09 eV. A rearranged cell's energy may include the 0.67 eV that the perfect supercell gains too."], "on_the_method": {"known_error": "This sort of defect wasn't checked systematically, but donors' levels deeper than 0.1 eV were 0.4 eV from measured ones on average, and anion vacancies' 0.6 eV; formation energies were 0.5 eV off for Schottky and Frenkel pairs, nearly all in halides, and a like calculation of neutral oxygen vacancies was 0.8 eV off."}}, "run_times": {"this_property": ["Our DFT code, r²SCAN single point (16 atoms, 49 k-points): 8 s on 4 vCPUs (Intel Xeon 6975P-C).", "Our DFT code, HSE06 single point with band energies (16 atoms, 25 k-points, bands at 4 k-points): 57 s on 16 vCPUs (AMD EPYC).", "Our DFT code, r²SCAN single point with band energies (16 atoms, 81 k-points, bands at 4 k-points): 14 s on 4 vCPUs (Intel Xeon 6975P-C).", "Our DFT code, r²SCAN DFPT Γ-point phonons, permittivity and Born charges with their ground state (16 atoms, 49 k-points, further k-points of its own for the field's response): 30 s on 16 vCPUs (AMD EPYC).", "pydefect, finite-size charge corrections, 51 runs: 1 to 4 s each on 4 vCPUs, summing to 2.0 min.", "Its runs, timed or not, include those on the perfect crystal, and any on an element, but not those behind its hull of competing phases."]}}